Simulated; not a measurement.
{"formula": "RbLi2AsI6", "space_group": "R-3", "property": "orbital make-up of the electronic states", "method": {"name": "r²SCAN+rVV10, with Löwdin's projections of the states", "program": "our DFT code", "known_error": "In our tests on 61 crystals, our DFT code and VASP agreed within 0.05 eV on a centre and 1 point on a share nine times in ten, but another choice of orbitals often changes a share by 10 to 60% of itself, and typically moves a centre by 0.1 eV, or by 0.3 for an early metal's d and 0.7 for a metal's p."}, "notes": ["Our DFT code projects the states on free atoms' orbitals, made orthogonal by Löwdin's method, and our own script averages over energy, so counts and shares are approximate.", "A shell's centre is the mean energy of the middle 80% of its filled states, over all its element's atoms, and its marks are the means around their 10% and 90% points. Its count includes its share of the bonds, so a formally empty shell has one too.", "Energies are from the valence-band top, and states are counted down to −17 eV. A shell may have gaps between its marks, so its centre is a mean and needn't be a level. Weight in a distant band can pull a mark far out, and the centre too.", "The shares of the highest filled and the lowest empty state are means over any states that are degenerate with them. Those within 0.3 eV can differ, since a flatter band nearby can outweigh that state.", "The rest of the states lies in shells that aren't named, such as most elements' outer s, or in no orbital, as between the atoms. Most metals' empty p shells aren't projected on, so their neighbours' counts and shares take in part of that weight.", "These states are calculated without spin–orbit coupling, which would split I 5p and Rb 4p.", "The remaining notes are on the crystal's structure and ground state.", "The gap of a halide in r²SCAN+rVV10 is typically 25 to 35% too narrow, by our tests.", "With spin–orbit coupling a gap in r²SCAN+rVV10 is usually too narrow, so it needn't be nearer the real one than the gap without."], "structure": {"cell": {"a": 7.29, "c": 25.491}, "sites": [["Rb", "3a", 0, 0, 0], ["Li", "6c", 0, 0, 0.1666], ["As", "3b", 0, 0, 0.5], ["I", "18f", 0.0096, 0.3269, 0.4351]], "relaxed_in": "r²SCAN+rVV10", "starting_structure": "a calculated one from the Alexandria database"}, "values": {"filled_shells": {"Rb 4p": {"electrons_per_atom": 6.0, "centre_eV": -10.13, "lower_mark_eV": -10.2, "upper_mark_eV": -10.1}, "As 4s": {"electrons_per_atom": 2.0, "centre_eV": -9.75, "lower_mark_eV": -12.8, "upper_mark_eV": -2.0}, "As 4p": {"electrons_per_atom": 2.7, "centre_eV": null, "lower_mark_eV": null, "upper_mark_eV": -2.4}, "I 5p": {"electrons_per_atom": 5.4, "centre_eV": -1.21, "lower_mark_eV": -3.1, "upper_mark_eV": -0.2}}, "shares_within_0.3_eV_of_the_valence_band_top_percent": {"I 5p": 95, "As 4s": 4, "the rest": 1}, "shares_within_0.3_eV_of_the_conduction_band_bottom_percent": {"As 4p": 50, "I 5p": 39, "the rest": 11}, "shares_of_the_highest_filled_state_percent": {"I 5p": 91, "As 4s": 8, "the rest": 1}, "shares_of_the_lowest_empty_state_percent": {"As 4p": 51, "I 5p": 37, "the rest": 12}}, "ground_state": {"method": "r²SCAN+rVV10", "program": "our DFT code", "energy_above_hull_meV_per_atom": 39, "magnetic_order": "none"}, "notes_on_the_results": {"notes": ["Part of As 4p lies far down, among the s bands, which pull its lower mark down to −9.2 eV, and can pull its centre too, which comes out at −3.71 eV, so neither is given as a value.", "The highest energy at which Rb 4p holds most of the states is −10.05 eV, and the next band begins 0.50 eV above that."]}, "run_times": {"this_property": ["Our DFT code, r²SCAN+rVV10 single point with density of states (10 atoms, 4×4×4 k-mesh, 9×9×9 k-mesh for the density of states): 35 s on 16 vCPUs (Intel Xeon)."]}}